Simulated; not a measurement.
{"formula": "Fr2ScBr5", "space_group": "P4/mmm", "property": "band gap", "method": {"name": "HSE06, without phonons or spin–orbit coupling, but for the values that name the coupling", "program": "dft"}, "notes": ["The change that spin–orbit coupling makes to the gap is from HSE06 made self-consistent with it.", "The remaining notes are on the crystal's structure and ground state.", "Nearly all the compounds of Fr from which the hull is built are copies of like elements' compounds, so a missing competing phase is likelier than usual."], "values": {"band_gap_eV": 4.07, "gap_type": "indirect", "valence_top_at": "Z", "conduction_bottom_at": "X", "least_direct_gap_eV": 4.13, "least_direct_gap_at": "Γ", "band_gap_with_spin_orbit_eV": 4.02, "least_direct_gap_with_spin_orbit_eV": 4.11}, "structure": {"cell": {"a": 7.763, "c": 5.34}, "sites": [["Fr", "2e", 0, 0.5, 0.5], ["Sc", "1a", 0, 0, 0], ["Br", "1b", 0, 0, 0.5], ["Br", "4j", 0.2394, 0.2394, 0]], "relaxed_in": "r²SCAN+rVV10", "starting_structure": "a guess, made by putting other elements into another crystal's structure, with its cell estimated from like compounds, by learned potentials and a fit to DFT's volumes"}, "ground_state": {"method": "r²SCAN+rVV10", "program": "dft", "energy_above_hull_meV_per_atom": 36, "band_gap_eV": 3.11, "band_gap_with_spin_orbit_eV": 3.07, "magnetic_order": "none"}, "notes_on_the_results": {"on_the_method": {"known_error": "In our tests on ten ionic halides to which it gave 4 to 6 eV, HSE06 was 1.1 to 2.6 eV narrower than the measured band gap."}}, "run_times": {"this_property": ["HSE06 single point (8 atoms, 16 k-points): 10 s on 16 vCPUs (Intel Xeon).", "HSE06 single point with band energies (8 atoms, 3×3×3 k-mesh, bands at 2 k-points): 7 s on 16 vCPUs (AMD EPYC).", "HSE06+SOC single point with band energies (8 atoms, 3×3×3 k-mesh, bands at 2 k-points): 7.3 min on 32 vCPUs (Intel Xeon).", "Together these used 4.0 vCPU-hours."]}}